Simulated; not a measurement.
{"material": "amorphous La₀.₉Al₀.₁O₁.₅ on 3C-SiC", "family": "amorphous insulators on silicon, germanium and other cubic channels", "design": {"channel": "3C-SiC", "host": "La", "guest": "Al", "share": 0.1, "nitrogen": 0}, "what": "one cell of amorphous La₀.₉Al₀.₁O₁.₅", "formula": "Al4La34O57", "method": "Quenched from the melt with the learned potential PET-MAD, which also gave the vibrations, and relaxed with its cell in r²SCAN (our DFT code). The gap with vibrations is from one snapshot, so its difference from the gap at rest is noisy. A gap is at Γ. It passes over one filled level for every 20 anions, and up to as many empty ones that are spread over fewer than ten atoms. The optical permittivity is from r²SCAN in VASP.", "check_against_measurements": {"summary": "This method failed its check, against internal photoemission from one group on 12 channels and photoemission from seven groups on silicon. Between channels, a change in the insulator's conduction edge over the channel's valence edge was 0.68 eV off (root mean square), where 0.5 was allowed and predicting no change gives 0.70. A change of insulator was 0.69 eV off for electrons, against 0.64, and 0.87 for holes, against 0.92. Without silica, both were about twice as far off as predicting no change. Against internal photoemission, the conduction edges of insulators other than silica lay 0.5 eV too low on silicon, on average, and 0.5 eV too high on germanium. Barriers for holes were 0.7 eV too high on average, and Al₂O₃'s and HfO₂'s on silicon 0.9 to 2.3 eV too high. Nine of the alloy channels weren't compared, SiGe among them. The channel's gap, which the barrier for electrons subtracts, is unchecked, as are the density, the permittivity and the bonds.", "properties": {}}, "caveats": ["By our own rule, a cell is partly crystallised if its cations' strongest Bragg peak is over half a perfect crystal's. Glassy ones have 0.15 to 0.4 of it, and some lie between.", "The hybrid's gaps of these glasses can miss those of real films by about 2 eV either way. Silica's is 9.9 eV against a measured 8.9 (Afanas'ev and Stesmans, 2000)."], "quench_ps": 13.8, "partly_crystallised": false, "density_g_cm3": 5.876, "optical_permittivity_zz": 4.041, "gap_ev": {"r2scan": 3.94, "hse06": 4.944, "dielectric_dependent_pbe0": 5.658, "dielectric_dependent_pbe0_with_vibrations": 5.407}, "cations": {"Al": {"anions_around": 4.0, "median_bond_angstrom": 1.782}, "La": {"anions_around": 6.382, "median_bond_angstrom": 2.463}}, "largest_force_left_ev_angstrom": 0.041, "structure_from_learned_potential": {"lattice_angstrom": [[11.693, 0.0, 0.0], [0.0, 11.693, 0.0], [0.0, 0.0, 11.693]], "sites_fractional": [["La", 0.2432, 0.5678, 0.8677], ["La", 0.0691, 0.4762, 0.2621], ["O", 0.1753, 0.5281, 0.4324], ["Al", 0.1577, 0.6666, 0.1004], ["O", 0.7658, 0.5097, 0.0294], ["O", 0.9709, 0.0466, 0.2979], ["O", 0.252, 0.8783, 0.573], ["La", 0.1821, 0.3269, 0.0178], ["O", 0.6687, 0.9665, 0.059], ["La", 0.4065, 0.3647, 0.1791], ["O", 0.7083, 0.4278, 0.4903], ["O", 0.5475, 0.4226, 0.7794], ["La", 0.4265, 0.7535, 0.176], ["O", 0.5705, 0.1763, 0.855], ["O", 0.8027, 0.1548, 0.1102], ["O", 0.4732, 0.1705, 0.2447], ["O", 0.7641, 0.521, 0.274], ["O", 0.5224, 0.812, 0.6868], ["O", 0.8654, 0.7948, 0.3085], ["La", 0.8131, 0.0524, 0.9141], ["Al", 0.922, 0.7291, 0.4346], ["O", 0.0665, 0.7819, 0.4314], ["La", 0.0126, 0.8123, 0.9247], ["O", 0.8284, 0.7307, 0.9291], ["La", 0.4095, 0.289, 0.8176], ["O", 0.9365, 0.949, 0.071], ["La", 0.3261, 0.0484, 0.2876], ["O", 0.6766, 0.9501, 0.8209], ["O", 0.0987, 0.3426, 0.5682], ["La", 0.0315, 0.9192, 0.6269], ["Al", 0.827, 0.4644, 0.4038], ["La", 0.2588, 0.7119, 0.4477], ["La", 0.2905, 0.0794, 0.5973], ["La", 0.7583, 0.7974, 0.714], ["O", 0.221, 0.1568, 0.4206], ["O", 0.9018, 0.0634, 0.5432], ["O", 0.5958, 0.7552, 0.2972], ["La", 0.5126, 0.6023, 0.6829], ["O", 0.6903, 0.9363, 0.5686], ["O", 0.4651, 0.6584, 0.4891], ["O", 0.8398, 0.2241, 0.8139], ["La", 0.5579, 0.5177, 0.9776], ["La", 0.313, 0.8119, 0.7462], ["La", 0.0101, 0.1349, 0.126], ["O", 0.3493, 0.1916, 0.0063], ["O", 0.8911, 0.7663, 0.5759], ["O", 0.9934, 0.3426, 0.1109], ["La", 0.5586, 0.0434, 0.7015], ["O", 0.4696, 0.5525, 0.1855], ["O", 0.4379, 0.6594, 0.8616], ["O", 0.3713, 0.8602, 0.3363], ["O", 0.044, 0.6298, 0.8087], ["O", 0.1018, 0.109, 0.6337], ["La", 0.7243, 0.3431, 0.6952], ["La", 0.016, 0.188, 0.4468], ["La", 0.0575, 0.8633, 0.2438], ["O", 0.6806, 0.1735, 0.5931], ["O", 0.4607, 0.0467, 0.4805], ["O", 0.9253, 0.5754, 0.4386], ["O", 0.2133, 0.7444, 0.9848], ["O", 0.709, 0.0884, 0.3779], ["La", 0.2554, 0.0151, 0.9598], ["La", 0.0547, 0.5333, 0.6093], ["La", 0.8704, 0.5484, 0.864], ["La", 0.7893, 0.3522, 0.1478], ["La", 0.2756, 0.3584, 0.4675], ["O", 0.372, 0.4297, 0.967], ["O", 0.1645, 0.5217, 0.0695], ["O", 0.2144, 0.346, 0.255], ["O", 0.1794, 0.0119, 0.1547], ["O", 0.177, 0.3773, 0.8257], ["O", 0.9112, 0.427, 0.702], ["O", 0.9093, 0.9208, 0.7846], ["O", 0.7056, 0.5996, 0.7499], ["La", 0.5489, 0.1344, 0.0531], ["La", 0.5569, 0.8423, 0.9338], ["Al", 0.7572, 0.0605, 0.5193], ["La", 0.0307, 0.2512, 0.7543], ["O", 0.5909, 0.3356, 0.0905], ["O", 0.01, 0.6992, 0.1194], ["O", 0.458, 0.3869, 0.3746], ["O", 0.2674, 0.6243, 0.6641], ["O", 0.3737, 0.0156, 0.7826], ["O", 0.4227, 0.9326, 0.0534], ["La", 0.5562, 0.2171, 0.4315], ["La", 0.5759, 0.5547, 0.3581], ["O", 0.151, 0.9047, 0.8043], ["La", 0.7775, 0.9825, 0.2273], ["O", 0.3969, 0.2562, 0.6102], ["La", 0.7831, 0.6865, 0.1346], ["La", 0.5345, 0.8536, 0.4625], ["O", 0.6003, 0.7023, 0.0536], ["O", 0.9152, 0.3525, 0.3514], ["O", 0.0962, 0.156, 0.9397], ["O", 0.2203, 0.7045, 0.2311]]}, "structure_after_r2scan": {"lattice_angstrom": [[11.911, 0.339, -0.244], [0.339, 11.783, 0.047], [-0.244, 0.047, 11.579]], "sites_fractional": [["La", 0.2425, 0.5706, 0.8671], ["La", 0.0646, 0.4721, 0.2599], ["O", 0.1722, 0.5254, 0.4344], ["Al", 0.1662, 0.6562, 0.1123], ["O", 0.764, 0.5052, 0.0257], ["O", 0.9795, 0.0493, 0.2928], ["O", 0.2522, 0.8774, 0.5719], ["La", 0.1821, 0.3251, 0.0123], ["O", 0.6708, 0.9679, 0.0662], ["La", 0.3945, 0.3795, 0.1798], ["O", 0.7178, 0.44, 0.4902], ["O", 0.5605, 0.4211, 0.7808], ["La", 0.4194, 0.7596, 0.175], ["O", 0.5729, 0.1644, 0.8657], ["O", 0.8053, 0.1578, 0.1043], ["O", 0.4577, 0.1772, 0.2458], ["O", 0.7589, 0.5258, 0.2707], ["O", 0.5307, 0.8126, 0.6835], ["O", 0.8665, 0.8011, 0.3014], ["La", 0.8052, 0.0561, 0.9095], ["Al", 0.9267, 0.7332, 0.4301], ["O", 0.0661, 0.7823, 0.4292], ["La", 0.0141, 0.8061, 0.9262], ["O", 0.8309, 0.7285, 0.9337], ["La", 0.4228, 0.2932, 0.8187], ["O", 0.9412, 0.9492, 0.0652], ["La", 0.3186, 0.0539, 0.2851], ["O", 0.6796, 0.9461, 0.8192], ["O", 0.0993, 0.3405, 0.5667], ["La", 0.0306, 0.9178, 0.6285], ["Al", 0.8295, 0.4727, 0.4017], ["La", 0.2583, 0.7038, 0.4532], ["La", 0.2844, 0.0757, 0.5974], ["La", 0.7652, 0.7993, 0.7092], ["O", 0.2098, 0.151, 0.4194], ["O", 0.8963, 0.0616, 0.5359], ["O", 0.5834, 0.747, 0.3059], ["La", 0.5274, 0.6059, 0.6878], ["O", 0.6876, 0.9413, 0.5629], ["O", 0.4631, 0.6552, 0.4947], ["O", 0.8443, 0.2224, 0.8086], ["La", 0.5565, 0.5201, 0.9876], ["La", 0.3192, 0.8098, 0.7459], ["La", 0.011, 0.1327, 0.1135], ["O", 0.3492, 0.1933, 0.9994], ["O", 0.8977, 0.7691, 0.5722], ["O", 0.9947, 0.3409, 0.1081], ["La", 0.5561, 0.0434, 0.6976], ["O", 0.4658, 0.557, 0.1798], ["O", 0.4399, 0.6605, 0.8598], ["O", 0.3655, 0.8664, 0.3344], ["O", 0.0378, 0.6296, 0.8127], ["O", 0.0974, 0.1045, 0.6324], ["La", 0.7304, 0.3476, 0.6878], ["La", 0.0115, 0.1846, 0.4452], ["La", 0.0628, 0.8617, 0.2402], ["O", 0.6757, 0.1745, 0.5938], ["O", 0.4528, 0.0479, 0.4792], ["O", 0.9261, 0.5803, 0.4321], ["O", 0.2146, 0.7305, 0.9951], ["O", 0.7041, 0.0976, 0.3726], ["La", 0.2581, 0.0175, 0.953], ["La", 0.0545, 0.531, 0.6122], ["La", 0.873, 0.5462, 0.8664], ["La", 0.7891, 0.3515, 0.1504], ["La", 0.2691, 0.3521, 0.4668], ["O", 0.3747, 0.432, 0.9592], ["O", 0.1815, 0.5116, 0.087], ["O", 0.2147, 0.3404, 0.2618], ["O", 0.179, 0.0064, 0.1455], ["O", 0.1624, 0.3878, 0.827], ["O", 0.9125, 0.4262, 0.7014], ["O", 0.9104, 0.9192, 0.7841], ["O", 0.7156, 0.6038, 0.741], ["La", 0.5467, 0.1382, 0.0656], ["La", 0.564, 0.8495, 0.9377], ["Al", 0.7524, 0.0634, 0.5177], ["La", 0.0295, 0.2523, 0.7518], ["O", 0.5879, 0.3368, 0.1033], ["O", 0.0196, 0.688, 0.1288], ["O", 0.4513, 0.3929, 0.3781], ["O", 0.2509, 0.6272, 0.6655], ["O", 0.3783, 0.0039, 0.7819], ["O", 0.4237, 0.9317, 0.0525], ["La", 0.5428, 0.2136, 0.4296], ["La", 0.5729, 0.5524, 0.3592], ["O", 0.1554, 0.8968, 0.81], ["La", 0.7895, 0.9913, 0.2305], ["O", 0.3934, 0.2459, 0.6182], ["La", 0.7838, 0.6853, 0.1354], ["La", 0.5269, 0.8506, 0.4639], ["O", 0.6022, 0.7036, 0.0577], ["O", 0.9142, 0.3567, 0.3494], ["O", 0.1023, 0.1607, 0.9339], ["O", 0.2276, 0.7057, 0.2401]]}, "run_times": ["r²SCAN and HSE06 on the channel's crystal in our DFT code (8 atoms): 9 s on 16 vCPUs (AMD EPYC).", "melt, quench and vibrations of the glass with PET-MAD, 6 runs (95 atoms): 807 to 944 s each on 4 vCPUs (Intel Xeon).", "r²SCAN relaxation of the glass in our DFT code, 6 runs (95 atoms): 131 to 1,472 s each on 16 vCPUs (AMD EPYC, Intel Xeon).", "levels of the glass in our DFT code, once with HSE06 and twice with dielectric-dependent PBE0, 6 runs (95 atoms): 270 to 1,296 s each on 16 vCPUs (AMD EPYC, Intel Xeon).", "melt and quench of the insulator on the channel with PET-MAD, 10 runs (225 atoms): 466 to 1,820 s each on 16 vCPUs (AMD EPYC, Intel Xeon).", "r²SCAN relaxation of the stack in our DFT code, 10 runs (225 atoms): 111 to 300 s each on 16 vCPUs (AMD EPYC, Intel Xeon)."]}